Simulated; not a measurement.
{"formula": "SrS3O10", "space_group": "P2_1/c", "property": "point defect", "of": {"defect": "Sr vacancy"}, "method": {"name": "r²SCAN supercell at one k-point, searched from several starting structures in PBEsol, corrected for its size, and set against HSE06's band edges", "program": "VASP 6.6.1, with our DFT code for the band edges and the permittivity, and pydefect 0.10.1 for the correction"}, "notes": ["Charges from +2 to −2 were calculated, in a supercell of 112 atoms whose images lie 12.8 Å apart. There, at one mean-value k-point, away from Γ, VASP relaxed 56 defect structures with PBEsol, and then, with r²SCAN, the best at each charge that the defect held. A relaxation stops, often at its first step in the second functional, once it is predicted to gain under 4 meV more in the first or 8 meV in the second, and that gain is counted. One that runs out of steps may have up to 50 meV left. The size correction (after Kumagai and Oba) uses a static permittivity of 4.8 to 5.3 by axis.", "The remaining notes are on the crystal's structure and ground state.", "The gap in r²SCAN is typically 20 to 30% too narrow, by our tests."], "caution": "Some of these results are doubtful; see the notes after them.", "structure": {"cell": {"a": 8.759, "b": 9.324, "c": 13.391, "beta": 128.82}, "sites": [["Sr", "4e", 0.2273, 0.2236, 0.0245], ["S", "4e", 0.0505, 0.0783, 0.2128], ["S", "4e", 0.2967, 0.62, 0.1339], ["S", "4e", 0.3438, 0.6638, 0.4954], ["O", "4e", 0.0094, 0.5709, 0.6776], ["O", "4e", 0.104, 0.6619, 0.0854], ["O", "4e", 0.1057, 0.1607, 0.149], ["O", "4e", 0.1555, 0.109, 0.3459], ["O", "4e", 0.1776, 0.646, 0.3478], ["O", "4e", 0.3179, 0.5637, 0.5647], ["O", "4e", 0.3251, 0.0302, 0.6272], ["O", "4e", 0.3101, 0.679, 0.0168], ["O", "4e", 0.4555, 0.6924, 0.2481], ["O", "4e", 0.4772, 0.1623, 0.9865]], "relaxed_in": "r²SCAN", "starting_structure": "a guess, made by putting other elements into another crystal's structure, and relaxing or resizing it with learned potentials"}, "values": {"stable_charges": null, "transition_levels": null, "formation_energy_with_fermi_level_at_valence_band_top_eV": null, "formation_energy_with_fermi_level_in_mid_gap_eV": null}, "ground_state": {"method": "r²SCAN", "program": "our DFT code", "energy_above_hull_meV_per_atom": 0, "magnetic_order": "none"}, "notes_on_the_results": {"notes": ["The band edges are HSE06's, by our DFT code, 7.2 eV apart. Aligned by the mean electrostatic potential, HSE06's valence-band top lies 0.87 eV below r²SCAN's, and its conduction-band bottom 0.50 eV above r²SCAN's, whose gap is 5.85 eV with the supercell's settings. Unless it is said below, a deep level stays put while those edges move, so its depth changes by that edge's shift.", "The defect's levels aren't settled, since at a charge of +2 and −2 a run didn't finish or didn't settle.", "The study goes on without counting those runs of the defect, so none of the numbers below is settled. That leaves no calculated state at a charge of +2, though one there may be stable. It may lie far lower, so any formation energy below may be far too high, and any charge beyond those that were calculated is a guess. As the Fermi level rises through the gap, the defect's charge goes from 0 to −1, then −2. (0/−1) isn't settled: at a charge of 0, a further hole may well be held like the one before it, but this method can't show by how much. (−1/−2) lies 3.01 eV above the valence-band top and 4.20 eV below the conduction-band bottom: its hole traps itself on a single O (one with 1 S neighbour). That comes from the closed shell's own orbital, counted from the band edge, which avoids the self-interaction that spreads such a carrier. This level moves with that edge, so HSE06's shift is no part of its depth. It isn't known whether the defect can turn positive.", "At a charge of −2, its 8 nearest O (at first 2.52 to 2.75 Å away) move about 0.1 Å outwards. At a charge of −1 the defect has the trapped hole. 70% of its orbital is on one O, with 30% in all on two more O nearby. The first O's bond to S, of 1.41 Å, lengthens by 0.08 Å. Another bond of 1.79 Å, between one O and one S, shortens by 0.21 Å.", "Formation energy, not settled: −0.30 eV with the Fermi level in mid-gap (3.65 eV or less at the valence-band top and −7.52 eV at the conduction-band bottom), under the conditions of growth that favour the defect most, with a chemical potential, counted from the element at 0 K, of −9.63 eV for Sr, in equilibrium with O₂ gas at 1000 K and 1 bar and solid SrS₄O₁₃ (structure by analogy). Under the conditions that favour it least, it costs 1.56 eV more. Where the energy is below zero, the defect would form until it had moved the Fermi level.", "At a charge of −1 the defect can capture an electron from the conduction-band bottom, which frees 4.20 eV. Its luminescence isn't settled, since its levels aren't, so these numbers are only for information. The atoms then move, by 3.2 amu^½ Å in mass-weighted distance, and give 1.48 eV to phonons, so the emission peaks at 2.72 eV. Of that relaxation, 0.28 eV is the correction for the cell's size, mostly for the ions' polarisation beyond it. The motion and its forces are only those within the cell. By the forces that set off that motion, the phonons' mean energy is 93 meV, and so the Huang–Rhys factor is 16. That makes the band 0.87 eV wide at half its height in the cold, and 0.90 eV at 300 K. The two states' parabolas cross 1.3 eV up, which is the classical barrier to capture without light. Any error in HSE06's gap passes into these energies.", "At a charge of +2, +1, 0 and −2 at least one starting structure didn't settle, or rearranged the whole cell, and is left out. At a charge of 0 or above, the vacancy's holes can bond the anions around it in many ways. So further starting structures brought those anions together, or moved one towards the empty site. The most promising new structures, if any, were also relaxed in r²SCAN, and count where it finds them clearly lower. A still lower one isn't ruled out.", "These further numbers aren't settled. By r²SCAN's own states, at +1, 0, −1 and −2, without the trapped one, (0/−2) lies 1.50 eV above the valence-band top, and the metastable (0/−1) lies 1.89 eV above the valence-band top. A carrier in a wide orbital is counted from its band edge there, and moves with it from r²SCAN to HSE06. The energy of so spread a hole depends on the cell. At its one k-point, the perfect crystal's highest filled level lies 0.03 eV below the valence-band top."], "on_the_method": {"known_error": "This sort of defect wasn't checked systematically, but donors' levels deeper than 0.1 eV were 0.4 eV from measured ones on average, and anion vacancies' 0.6 eV; formation energies were 0.5 eV off for Schottky and Frenkel pairs, nearly all in halides, and a like calculation of neutral oxygen vacancies was 0.8 eV off."}}, "run_times": {"this_property": ["Our DFT code, r²SCAN single point (56 atoms, 12 k-points): 10 s on 16 vCPUs (AMD EPYC).", "Our DFT code, HSE06 single point with band energies (56 atoms, 8 k-points, bands at 1 k-point): 3.0 min on 32 vCPUs (AMD EPYC).", "Our DFT code, r²SCAN single point with band energies (56 atoms, 36 k-points, bands at 4 k-points): 16 s on 16 vCPUs (AMD EPYC).", "Our DFT code, r²SCAN DFPT Γ-point phonons, permittivity and Born charges with their ground state (56 atoms, 12 k-points, further k-points of its own for the field's response): 3.5 min on 16 vCPUs (AMD EPYC).", "pydefect, finite-size charge corrections, 38 runs: 2 to 3 s each on 4 vCPUs, summing to 83 s.", "Its runs, timed or not, include those on the perfect crystal, and any on an element, but not those behind its hull of competing phases."]}}